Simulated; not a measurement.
{"property": "binding of a point defect to a dislocation", "host": "GaP", "host_structure": "zinc-blende", "dislocation": "Lomer edge dislocation", "burgers_vector": "1/2⟨110⟩, 3.86 Å long", "line": "⟨110⟩", "glide_plane": "{001}", "core": "P core", "form": "5/7 ring (rings as seen along the line)", "defect": "Al in place of Ga", "series": ["Substitutes for Ga, and its vacancy, at the Lomer edge dislocation (P core) in GaP, by defect", "Al in place of Ga at the dislocations of GaP, by dislocation"], "definition": "The defect's energy in the perfect crystal less that at its best place found at the core, each over the same cell without it, so that a positive value means attraction. The defect is defined by the atoms added and removed, and may take any shape. The main value has the Fermi level at the middle of each method's own gap, and on each side the charge that HSE06 makes stable there, among those found. The cores' own bands keep their filling.", "cell": "A periodic cell of 560 atoms, 15.4 Å long along the line, has two straight dislocations of opposite sign. Each lies 19 Å from the nearest other, and the cell was strained to cancel its mean stress, except along the line. The two cores are chemically unlike, and can carry opposite charges, which shifts each one's electrostatic potential. One dislocation takes the defect.", "method": "Plane-wave PAW DFT in our DFT code, at 0 K, with no vibrations or spin–orbit coupling. Every run has a cutoff of 330 eV (the middle of its fade, and below the program's default for many elements) and Gaussian smearing of 0.01 eV. r²SCAN relaxed the structures, at its own lattice. The values in HSE06 and a dielectric-dependent r²SCAN hybrid (10.7% exact exchange, which is 1/ε∞ in r²SCAN) are single points on those. Each supercell's energy follows our DFT code's search for lower electronic states, magnetic ones included. The reference is a perfect supercell of 576 atoms with the same length along the line. Forces are under 0.02 eV/Å, at the k-point (¼, ¼, ¼). Charged cells have Kumagai and Oba's correction, with r²SCAN's static permittivity (a mean of 11.4), and the two cells are aligned by the potential at the atoms farthest from the cores. A charge counts only where our own test finds its carriers bound to the defect, and not spread through the cell or along a core. A carrier that only a hybrid's own relaxation would trap is missed.", "search": "At the core the learned potential PET-MAD made 56 relaxations, from unlike sites and from random leaps. At each charge of the main search another learned potential relaxed 35 starts. DFT relaxed 12 structures: the lowest of those and some sites picked for their strain or bonding, and at other charges its own lowest and some with a bond opened. The perfect crystal was searched likewise, with 3 in DFT.", "known_errors": "This kind of calculation missed its small check against measurements. In Si, r²SCAN binds neutral O 44% and neutral B 90% more strongly than measured, and neutral Au 53% more weakly, though measurements average over sites. A weaker check of sites, mostly against images of nitride alloys, passed with 9 of 10: in eight cases in GaN, AlN and diamond (four from one experiment) r²SCAN puts the solute on the observed side of the core, as its size alone would, and in GaN it picks the dislocation that gathers more Al, but not the one that gathers more Mg. Binding energies in other hosts, and the charge levels, are unchecked. In 15 repeats, a cell with 1.8 times the atoms changed r²SCAN's binding by 0.025 eV (3%) on average, and by up to 0.08 eV (20%) for a charged dopant in GaAs. In 5, a longer line changed it by 0.016 eV (1%) on average. In 29 random cases, two searches from different seeds, one twice as wide and neither with exchanges of atoms, gave main values within 0.05 eV in 25. For a vacancy and an interstitial in SiC they differed by 0.6 and 0.7 eV (19 and 66%). In 6 cases the energy at some charge differed by over 0.1 eV, so the other charges and the levels are less sure. On 67 bindings in 14 semiconductors, r²SCAN in VASP differed by 0.024 eV (2%) on average, and at most by 0.18 eV (43%), for Cu in InP. That leaves out five in which VASP ended in another spin state, and those in which it gave no value. In 58 tests of r²SCAN, PBEsol and RPBE on small cells, these settings gave forces within 0.5% of those at 600 eV with the default cores.", "doubts": ["Some of these results are doubtful; see the notes after them."], "charge": {"at_the_core": 0, "in_the_perfect_crystal": 0}, "binding_energy_eV": {"r²SCAN": 0.04, "HSE06": 0.02, "dielectric-dependent r²SCAN hybrid": 0.04}, "by_charge": {"+2": {"r²SCAN at the core": "leaves holes in a band", "r²SCAN in the perfect crystal": "leaves holes in a band"}, "0": {"r²SCAN at the core": "4 P at 2.40–2.54 Å, 0.0 μB", "r²SCAN in the perfect crystal": "4 P at 2.36 Å, 0.0 μB", "binding_eV": {"r²SCAN": 0.04, "HSE06": 0.02}}, "−2": {"r²SCAN at the core": "leaves electrons in a band", "r²SCAN in the perfect crystal": "leaves electrons in a band"}}, "charge_levels": {"about": "Transitions between the charges that count, in eV above the perfect crystal's valence edge, so with no shallow, hydrogen-like ones. HSE06 has only the charges that r²SCAN makes stable, or nearly so, in or near its gap, at the core or in the crystal. The core's are given only within the window in which the clean core stays neutral, as judged by the clean array's bands and by opening a bond to trap two carriers.", "r²SCAN": {"crystal's_gap": 1.85, "in_the_perfect_crystal": "none found", "window": [0.34, 1.14], "at_the_core": "none found", "binding_eV_with_the_Fermi_level_at_the_window's_ends": [0.04, 0.04]}, "HSE06": {"crystal's_gap": 2.23, "in_the_perfect_crystal": "none found", "window": [0.37, 1.59], "at_the_core": "none found", "binding_eV_with_the_Fermi_level_at_the_window's_ends": [0.02, 0.02]}}, "by_place": {"about": "r²SCAN's binding at each unlike place that it relaxed, with the charge 0 there and in the perfect crystal. ", "columns": ["x from the core's middle (Å)", "y", "the clean site's volume (% over the crystal's)", "nearest atoms", "binding (eV)"], "rows": [[0.0, -3.5, 18.0, "4 P at 2.40–2.54 Å", 0.04], [6.5, -0.9, 2.2, "4 P at 2.34–2.48 Å", 0.03], [2.6, -0.8, 7.6, "4 P at 2.36–2.51 Å", 0.03], [-5.2, 1.8, 0.0, "4 P at 2.29–2.42 Å", 0.02], [9.4, 7.3, 0.0, "4 P at 2.33–2.38 Å", 0.0, "between the dislocations"], [0.0, 5.1, -8.8, "4 P at 2.28–2.30 Å", -0.04]]}, "structures_in_r²SCAN": {"about": "Of the main states. Atoms are given in Å from the guest, with z along the line, and at the core y normal to {001}. The crystal's nearest neighbours are 2.36 Å apart. A Löwdin charge depends on its basis, and suits only a comparison of the two places.", "clean_core": {"period_ang": 3.86, "in_7.71_ang_of_line": {"rings_of_3_4_5_or_7_atoms": {"5": 4, "7": 4}, "atoms_without_their_four_usual_neighbours": {"P bonded to 3 Ga and 1 P": 4}}, "shortest_and_longest_bonds_ang": {"Ga–P": [2.26, 2.55], "P–P": [2.24, 2.24]}, "least_and_greatest_bond_angle_deg": [94, 128]}, "at_the_core": {"ang_from_the_core's_middle": 3.5, "side": "away from the extra half-plane (stretched)", "clean_site's_Voronoi_volume_percent_over_the_crystal's": 18.0, "clean_site's_neighbours": {"P": 4}, "nearest_atoms": "4 P at 2.40–2.54 Å", "ang_off_its_site": 0.02, "host_atoms_that_moved_over_0.3_bonds": 0, "Lowdin_charge_e": 0.41, "moment_added_to_the_cell_muB": 0.0, "atoms": ["Al 0.00 0.00 0.00", "P 0.00 -1.45 1.92", "P 0.00 -1.45 -1.92", "P 2.19 1.28 0.00", "P -2.19 1.28 0.00", "Ga 0.00 -0.02 3.85", "Ga 0.00 -0.02 -3.85", "Ga 1.97 -2.92 -1.93", "Ga -1.97 -2.92 -1.93", "Ga 1.97 -2.92 1.93", "Ga -1.97 -2.92 1.93", "Ga 4.13 -0.17 0.00", "Ga -4.13 -0.17 0.00", "Ga 2.57 2.63 -1.93", "Ga -2.57 2.63 -1.93", "Ga 2.57 2.63 1.93", "Ga -2.57 2.63 1.93"]}, "in_the_perfect_crystal": {"nearest_atoms": "4 P at 2.36 Å", "ang_off_its_site": 0.0, "host_atoms_that_moved_over_0.3_bonds": 0, "Lowdin_charge_e": 0.41, "moment_added_to_the_cell_muB": 0.0, "relaxation_volume_from_the_cell's_pressure_ang3": 0.7, "atoms": ["Al 0.00 0.00 0.00", "P 1.11 -0.79 -1.93", "P 0.00 2.36 0.00", "P -2.23 -0.79 0.00", "P 1.11 -0.79 1.93", "Ga 0.00 0.00 -3.86", "Ga 3.34 0.00 -1.93", "Ga 3.34 0.00 1.93", "Ga 0.00 0.00 3.86", "Ga 1.11 -3.15 -1.93", "Ga 1.11 -3.15 1.93", "Ga 2.23 3.15 0.00", "Ga -3.34 0.00 -1.93", "Ga -2.23 -3.15 0.00", "Ga -3.34 0.00 1.93", "Ga -1.11 3.15 -1.93", "Ga -1.11 3.15 1.93"]}}, "notes_on_the_results": {"doubts": ["So whatever happens over about 5 Å from a core may owe more to the cell than to a lone dislocation."]}, "run_times": ["r²SCAN relaxation of the host alone in the dipole's cell, with a search for lower electronic states, in our DFT code (560 atoms): 37 s on one H200.", "a search of a defect's sites and shapes, with the learned potential PET-MAD, 2 runs (560 to 576 atoms): 148 to 191 s each on 16 vCPUs (Intel Xeon).", "r²SCAN relaxation of the defect in the dipole's cell, with a search for lower electronic states, in our DFT code, 12 runs (560 atoms): 39 to 74 s each on one H100.", "relaxations with a learned potential, and not DFT, 6 runs (560 to 576 atoms): 4 to 6 s each on one shared H100.", "HSE06 single point of the defect in the dipole's cell, with a search for lower electronic states, in our DFT code (560 atoms): 84 s on one H100.", "HSE06 single point of the host alone in the dipole's cell, with a search for lower electronic states, in our DFT code (560 atoms): 84 s on one H200.", "r²SCAN relaxation of carriers that the clean core traps, in the dipole's cell, with a search for lower electronic states, in our DFT code, 2 runs (560 atoms): 68 to 69 s each on one H200.", "dielectric-dependent r²SCAN hybrid single point of the defect in the dipole's cell, with a search for lower electronic states, in our DFT code (560 atoms): 117 s on one H100.", "dielectric-dependent r²SCAN hybrid single point of the host alone in the dipole's cell, with a search for lower electronic states, in our DFT code (560 atoms): 104 s on one H200.", "r²SCAN relaxation of the host alone in the perfect supercell, with a search for lower electronic states, in our DFT code (576 atoms): 35 s on one H200.", "r²SCAN relaxation of the defect in the perfect supercell, with a search for lower electronic states, in our DFT code, 3 runs (576 atoms): 40 to 53 s each on one H100.", "HSE06 single point of the defect in the perfect supercell, with a search for lower electronic states, in our DFT code (576 atoms): 91 s on one H100.", "HSE06 single point of the host alone in the perfect supercell, with a search for lower electronic states, in our DFT code (576 atoms): 79 s on one H200.", "dielectric-dependent r²SCAN hybrid single point of the defect in the perfect supercell, with a search for lower electronic states, in our DFT code (576 atoms): 123 s on one H100.", "dielectric-dependent r²SCAN hybrid single point of the host alone in the perfect supercell, with a search for lower electronic states, in our DFT code (576 atoms): 112 s on one H200."]}